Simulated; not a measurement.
{"formula": "SiSe2", "space_group": "P2_1/c", "property": "point defect", "of": {"defect": "Al on Si's site", "site": ["Si", "4e", 0.1616, 0.1543, 0.2789]}, "method": {"name": "DD-RSH-CAM supercell at one k-point, with the atoms held where r²SCAN+rVV10 left them after a search in PBEsol, and corrected for its size", "program": "VASP 6.6.1, with our DFT code for the band gap and the permittivities, and pydefect 0.10.1 for the correction", "known_error": "Four deep acceptors' levels were 0.4 to 1.2 eV deeper than measured."}, "notes": ["VASP then ran DD-RSH-CAM on four of the defect's structures and on the perfect cell, with the atoms held. Those are the states that were stable in r²SCAN or might become so, and the hybrid hasn't tested any other charge. The valence-band top is the perfect cell's highest level, moved by r²SCAN's step from its k-point to the true top, and the gap of 3.8 eV is DD-RSH-CAM's by our DFT code. DD-RSH-CAM's share of exact exchange falls from 100% at short range to 20% at long range, which is the inverse of the crystal's electronic permittivity, and is half way between at 0.4 Å.", "Only the nearest neighbours are listed, so longer bonds may be left out.", "The remaining notes are on the crystal's structure and ground state.", "A crystal with this formula and space group has been made, but this one began from another, predicted structure, and needn't have the same arrangement of atoms.", "The gap in r²SCAN+rVV10 is typically 20 to 30% too narrow, by our tests."], "values": {"host_band_gap_eV": 3.77, "stable_charges": [0, -1], "further_charges_may_be_stable": true, "transition_levels": [{"charges": "0/-1", "above_valence_band_eV": 0.87, "below_conduction_band_eV": 2.9}]}, "structure": {"cell": {"a": 6.877, "b": 16.45, "c": 11.982, "beta": 90.69}, "sites": [["Si", "4e", 0.1616, 0.1543, 0.2789], ["Si", "4e", 0.1658, 0.5034, 0.2927], ["Si", "4e", 0.3355, 0.1507, 0.7227], ["Si", "4e", 0.336, 0.693, 0.2247], ["Se", "4e", 0.0888, 0.6707, 0.0996], ["Se", "4e", 0.1617, 0.0274, 0.2011], ["Se", "4e", 0.161, 0.2467, 0.1384], ["Se", "4e", 0.2236, 0.1119, 0.8938], ["Se", "4e", 0.281, 0.0347, 0.6219], ["Se", "4e", 0.3324, 0.6092, 0.3757], ["Se", "4e", 0.3379, 0.676, 0.7879], ["Se", "4e", 0.4177, 0.171, 0.3986]], "relaxed_in": "r²SCAN+rVV10", "starting_structure": "a guess, made by putting other elements into another crystal's structure, and relaxing or resizing it with learned potentials"}, "ground_state": {"method": "r²SCAN+rVV10", "program": "our DFT code", "energy_above_hull_meV_per_atom": 0, "magnetic_order": "none"}, "notes_on_the_results": {"notes": ["Charges from +1 to −1 were calculated, in a supercell of 96 atoms whose images lie 13.7 Å apart. There, at one mean-value k-point, away from Γ, VASP relaxed ten defect structures with PBEsol, and then, with r²SCAN+rVV10, the best at each charge that the defect held. A relaxation stops, often at its first step in the second functional, once it is predicted to gain under 4 meV more in the first or 8 meV in the second, and that gain is counted. One that runs out of steps may have up to 50 meV left. The size correction (after Kumagai and Oba) uses a static permittivity of 4.4 to 8.0 by axis. Of three sites it is on the one that is lowest at a charge of −1, by 0.08 and 0.08 eV in PBEsol. Its other charges were started only there, and on another site its levels may differ. Of the four sites that Si has, only three were calculated.", "As the Fermi level rises through the gap, the defect's charge goes from 0 to −1. (0/−1) lies 0.87 eV above the valence-band top and 2.90 eV below the conduction-band bottom. No positive state was found to be stable in the gap (but no starting structure put a second hole into the first one's distortion).", "Counting from the valence-band top, the study from r²SCAN+rVV10's energies, in HSE06's gap of 3.1 eV, has (0/−1) at 0.84 eV. That puts (0/−1) 2.25 eV below HSE06's conduction-band bottom. That study's energy at a charge of 0 isn't plain r²SCAN's, whose self-interaction tends to spread a carrier. The trapped hole's energy is taken from its orbital, as calculated in the same structure without that carrier.", "At a charge of −1, it has 4 Se at 2.37 Å, where Si had 4 Se at 2.28 Å. At a charge of 0, with one unpaired electron and 46% of the atoms' spin on one Se, it has 4 Se at 2.36 to 2.41 Å, where Si had 4 Se at 2.28 Å.", "With self-interaction taken out, the study in r²SCAN traps a hole 0.84 eV from the valence-band top, at a charge of 0. Methods can differ by half an eV or more on such a carrier, even on one structure."]}, "run_times": {"this_property": ["Our DFT code, r²SCAN DFPT permittivity and Born charges with their ground state (48 atoms, 12 k-points, 24-point k-mesh for the density and further k-points of its own for the field's response): 9.1 min on 16 vCPUs (Intel Xeon).", "Our DFT code, RPA@r²SCAN dielectric matrix at one q-point with its ground state (48 atoms, 2 k-points, 5,654 empty bands, 100 eV screening cutoff): 27 min on 16 vCPUs (Intel Xeon).", "Our DFT code, DD-RSH-CAM single point (48 atoms, 4 k-points): 9.2 min on 32 vCPUs (Intel Xeon).", "Our DFT code, DD-RSH-CAM's screened stand-in single point with band energies (48 atoms, 4 k-points, bands at 1 k-point): 7.9 min on 32 vCPUs (Intel Xeon).", "Our DFT code, r²SCAN single point, 2 runs (48 atoms): 16 s (8 k-points) and 29 s (36 k-points) on 16 vCPUs (AMD EPYC).", "Our DFT code, r²SCAN single point with band energies, 3 runs (48 atoms): from 18 s (20 k-points, bands at 4 k-points) to 36 s (8 k-points, bands at 28 k-points) on 16 vCPUs (AMD EPYC), summing to 75 s.", "Our DFT code, HSE06 single point with band energies (48 atoms, 4 k-points, bands at 1 k-point): 6.7 min on 32 vCPUs (Intel Xeon).", "Our DFT code, r²SCAN DFPT Γ-point phonons, permittivity and Born charges with their ground state (48 atoms, 12 k-points, 24-point k-mesh for the density and further k-points of its own for the field's response): 7.5 min on 16 vCPUs (AMD EPYC).", "pydefect, finite-size charge corrections, 22 runs: 2 to 4 s each on 4 vCPUs, summing to 58 s.", "Its runs, timed or not, include those on the perfect crystal, and the semilocal search for the defect's structures."]}}